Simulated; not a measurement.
{"material": "amorphous SiO₂/largely crystalline HfO₂ with an oxide layer of 50% P and 50% U", "family": "dipole layers between amorphous silica and largely crystalline hafnia", "design": {"dopant": "U", "codopant": "P", "share": 50}, "added_cations_1e14_per_cm2": {"P": 3.63, "U": 3.63}, "method": "Learned potentials made this structure. NEP89 quenched the two films, and PET-MAD relaxed them, and then, with every mass set to 25 u, melted the middle of the stack at 5000 K, held it at 3200 K for 4.5 ps, cooled it to 1400 K in 9 ps and then to 100 K, and relaxed it. r²SCAN at 500 eV (PAW, Γ point, dipole correction) then relaxed it for up to 12 steps, towards 0.12 eV/Å. Atoms tagged 0 stayed where the potentials put them, and those tagged 2 moved as one body. The undoped stacks' and crystalline oxides' values were calculated beforehand in the DFT code, with the same PAW files. A threshold shift is the vacuum step of a blank, which is the same stack with a layer of HfO₂, less this stack's. In trials with P alone, no chain of bonds joined the silica to the hafnia in 3 of 16 cells. The shift of such a cell is that of two separate faces with the oxide between them, and not of a bonded gate stack.", "check_against_measurements": "This method missed its check: for six elements, differences between mean shifts were 0.32 V off, where 0.25 was allowed and predicting no change gives 0.44. That supports a large change's direction, and not its size. The other quantities are unchecked. No measured shift was compared for P. No measured shift was compared for U.", "limits": "There is no silicon channel, gate metal or fixed charge, and the layer was put at the interface by hand. The potentials have no explicit long-range electrostatics. PET-MAD's energies favour large dipoles more than r²SCAN's do, so it probably exaggerates differences between layers. The slab's free faces can set its gap. The melt's height is fixed by an assumed volume for each oxide, which the added thickness mostly repeats.", "note": "This is one small glass. Its step scatters from glass to glass by 0.6 to 1.2 V, depending on the layer, so only the mean of many is a prediction. A state's shares are as the DFT code divides it among the atoms, and another division would give other shares.", "zero_of_the_shifts": "The blank only adds HfO₂ to HfO₂, which should shift nothing, yet its vacuum step lies 0.26 ± 0.05 V from that of the stack with no layer, for an unknown cause. So the zero of these shifts is unsure by about that much, and those from the blank were mostly more negative than the measured ones.", "threshold_shift_of_all_cells_V": {"mean": -0.467, "standard_error": 0.073, "cells": 119, "mean_from_the_stack_with_no_layer": -0.19}, "r2SCAN": {"vacuum_step_hafnia_less_silica_eV": -1.546, "slab_gap_eV": 1.476, "highest_filled_state_shares": {"O": 0.93, "Si": 0.0, "Hf": 0.05, "P": 0.0, "U": 0.02}, "lowest_empty_state_shares": {"O": 0.12, "Si": 0.0, "Hf": 0.01, "P": 0.0, "U": 0.87}, "threshold_shift_V": -0.453, "largest_force_left_eV_per_angstrom": 0.063, "dopants": {"P": {"effective_coordination_number": 3.9, "oxygen_bond_angstrom": 1.533, "share_of_its_oxygens_on_Si": 0.33, "share_of_its_oxygens_on_Hf": 0.47}, "U": {"effective_coordination_number": 4.19, "oxygen_bond_angstrom": 2.001, "share_of_its_oxygens_on_Si": 0.0, "share_of_its_oxygens_on_Hf": 0.83}}, "Si_O_Si_bridges": 45, "oxygens_on_one_Si": 6, "O_O_bonds": 0}, "HSE06_on_that_structure": {"vacuum_step_hafnia_less_silica_eV": -1.573, "slab_gap_eV": 2.771}, "structure_from_the_learned_potentials": {"cell_angstrom": [10.5, 10.5, 30.0], "elements": "O O O O Si O O Si O O O Si O O Si O O Si O O O O O O O O O O Si O Si O Si O O Si O Si O O O O Si O Si O O Si O O Si Si Si O O Si O O O O O Si Si O Si Si O Si Si Si O O O O O O O O O O O Hf Hf O Hf Hf O O O O O O O O O O O O O Hf O Hf O Hf O O O Hf O O O O Hf O O O O O Hf O Hf O Hf Hf Hf Hf Hf Hf Hf Hf O O O Hf Hf O O Hf O O O Hf O Hf O O O O P O O P P U U P O O O O O O O O U O O O U O O O O O", "tags": "101111010100111100110011010010011000100010010101010101110000000101001001112111112221212111222121222222121211122211112212112111112122122222221112111111111111111111111111111111", "positions_angstrom": [[1.05, 1.713, 9.866], [8.316, 8.392, 5.231], [6.042, 1.974, 12.066], [2.176, 8.096, 11.194], [0.592, 3.24, 10.129], [9.26, 9.115, 19.256], [6.318, 6.711, 5.052], [5.086, 2.537, 10.84], [1.421, 1.264, 5.306], [6.243, 10.329, 10.19], [6.534, 1.057, 5.731], [5.37, 5.598, 5.744], [3.9, 9.488, 9.875], [4.208, 5.271, 9.507], [8.844, 6.242, 14.349], [0.171, 3.761, 11.612], [9.181, 1.003, 5.372], [1.27, 0.757, 8.603], [6.743, 9.667, 14.651], [8.33, 1.176, 10.873], [0.269, 9.429, 5.507], [5.67, 9.144, 5.539], [9.441, 5.675, 12.959], [2.992, 7.44, 8.694], [2.613, 5.385, 7.347], [8.116, 3.73, 11.859], [7.86, 4.992, 7.908], [8.038, 2.604, 7.089], [3.175, 4.706, 10.633], [3.978, 0.631, 5.507], [2.709, 4.539, 5.963], [9.194, 5.66, 10.266], [2.561, 8.659, 9.688], [3.137, 3.019, 6.26], [5.168, 0.045, 7.804], [8.206, 8.943, 8.131], [1.404, 9.702, 9.194], [0.126, 0.5, 5.89], [1.202, 4.577, 5.37], [2.591, 0.856, 7.676], [1.905, 4.137, 9.803], [9.595, 8.329, 7.552], [6.825, 8.054, 5.813], [4.574, 7.481, 11.923], [2.78, 1.459, 6.175], [6.422, 3.032, 9.985], [8.992, 4.563, 5.569], [9.359, 4.736, 11.665], [10.44, 6.802, 5.578], [10.218, 3.17, 16.456], [10.389, 5.257, 6.051], [8.008, 9.209, 13.773], [3.793, 6.082, 8.188], [7.805, 9.504, 12.228], [9.728, 3.449, 9.264], [7.715, 10.154, 10.766], [3.939, 5.173, 5.075], [8.042, 10.459, 7.565], [7.034, 8.044, 7.442], [0.086, 0.824, 7.502], [4.993, 6.322, 7.144], [9.786, 8.22, 5.937], [7.77, 4.099, 6.558], [8.388, 9.092, 9.726], [9.235, 4.966, 8.778], [4.896, 0.099, 9.383], [6.305, 4.276, 5.9], [5.329, 0.082, 6.181], [7.385, 2.464, 11.214], [7.97, 1.132, 6.454], [10.423, 5.112, 7.686], [3.996, 3.564, 11.411], [4.943, 6.212, 15.176], [9.682, 3.492, 21.307], [5.702, 7.04, 24.894], [1.482, 2.049, 18.83], [4.652, 3.593, 21.339], [7.868, 5.407, 20.083], [4.5, 0.098, 21.368], [7.008, 3.188, 20.686], [8.465, 1.788, 23.132], [1.745, 8.785, 24.52], [4.331, 0.036, 23.421], [4.406, 1.751, 19.234], [9.578, 3.538, 23.421], [5.993, 5.076, 20.844], [5.743, 5.283, 22.938], [10.164, 6.656, 15.256], [6.586, 9.748, 17.221], [5.914, 3.722, 16.365], [8.144, 7.034, 24.946], [2.892, 0.036, 24.945], [3.216, 5.286, 23.132], [3.577, 0.36, 17.356], [0.451, 7.038, 24.892], [1.902, 0.234, 20.808], [5.702, 3.536, 24.896], [0.494, 8.784, 22.935], [2.892, 3.536, 24.948], [1.744, 5.286, 24.52], [8.143, 0.035, 24.944], [6.997, 8.785, 24.521], [2.444, 5.063, 19.238], [1.745, 1.784, 24.52], [4.716, 6.894, 21.207], [0.493, 5.286, 22.934], [3.38, 3.167, 17.03], [5.602, 8.917, 20.8], [6.766, 0.123, 20.17], [3.215, 1.787, 23.132], [8.467, 8.785, 23.131], [8.464, 5.287, 23.13], [8.629, 7.123, 19.29], [8.15, 4.305, 17.63], [9.842, 7.096, 21.011], [9.958, 0.039, 21.377], [8.143, 3.537, 24.948], [5.743, 1.778, 22.938], [3.541, 6.759, 19.425], [0.492, 1.777, 22.936], [8.587, 3.529, 19.518], [10.427, 4.515, 19.121], [6.995, 1.784, 24.522], [8.074, 0.218, 18.612], [3.403, 7.513, 15.539], [0.983, 5.159, 20.767], [5.012, 2.077, 17.297], [0.482, 1.88, 20.825], [4.33, 3.537, 23.424], [5.582, 1.787, 20.842], [2.892, 7.036, 24.946], [5.743, 8.784, 22.938], [1.449, 9.19, 18.913], [9.581, 0.037, 23.419], [6.995, 5.286, 24.522], [3.215, 8.786, 23.131], [0.452, 3.538, 24.89], [4.33, 7.038, 23.421], [5.703, 0.037, 24.894], [0.451, 0.036, 24.892], [3.95, 6.868, 17.389], [0.414, 8.878, 20.664], [7.225, 6.921, 17.555], [9.581, 7.037, 23.419], [1.728, 3.411, 21.194], [4.643, 9.058, 15.698], [4.283, 1.51, 9.894], [1.679, 5.182, 16.511], [5.874, 9.964, 15.891], [1.536, 7.886, 16.31], [0.789, 0.318, 15.72], [9.918, 10.328, 15.746], [0.08, 7.521, 16.473], [2.846, 0.136, 19.067], [1.532, 3.774, 17.663], [3.146, 7.242, 12.149], [4.158, 8.783, 19.409], [10.139, 6.898, 17.769], [8.124, 7.641, 14.031], [5.22, 5.407, 19.035], [6.994, 1.962, 18.076], [5.506, 0.937, 15.71], [9.358, 1.639, 19.363], [9.733, 8.851, 16.384], [5.915, 5.745, 16.837], [1.898, 7.114, 20.645], [7.04, 7.863, 20.12], [8.902, 0.605, 16.618], [8.251, 3.124, 16.088], [8.125, 2.314, 14.496], [7.889, 5.25, 15.159], [2.679, 5.769, 11.748], [9.303, 10.067, 14.31], [2.668, 7.423, 13.61]]}, "structure_after_r2SCAN": {"cell_angstrom": [10.5, 10.5, 30.0], "elements": "O O O O Si O O Si O O O Si O O Si O O Si O O O O O O O O O O Si O Si O Si O O Si O Si O O O O Si O Si O O Si O O Si Si Si O O Si O O O O O Si Si O Si Si O Si Si Si O O O O O O O O O O O Hf Hf O Hf Hf O O O O O O O O O O O O O Hf O Hf O Hf O O O Hf O O O O Hf O O O O O Hf O Hf O Hf Hf Hf Hf Hf Hf Hf Hf O O O Hf Hf O O Hf O O O Hf O Hf O O O O P O O P P U U P O O O O O O O O U O O O U O O O O O", "tags": "101111010100111100110011010010011000100010010101010101110000000101001001112111112221212111222121222222121211122211112212112111112122122222221112111111111111111111111111111111", "positions_angstrom": [[1.023, 1.693, 9.879], [8.316, 8.392, 5.231], [6.051, 1.99, 12.039], [2.101, 8.077, 11.117], [0.581, 3.228, 10.127], [9.011, 9.166, 19.061], [6.318, 6.711, 5.052], [5.085, 2.555, 10.825], [1.421, 1.264, 5.306], [6.23, 10.328, 10.175], [6.534, 1.057, 5.731], [5.37, 5.598, 5.744], [3.865, 9.514, 9.88], [4.197, 5.274, 9.51], [8.713, 6.262, 14.276], [0.17, 3.789, 11.601], [9.181, 1.003, 5.372], [1.27, 0.757, 8.603], [6.689, 9.781, 14.508], [8.325, 1.203, 10.811], [0.269, 9.429, 5.507], [5.67, 9.144, 5.539], [9.39, 5.714, 12.923], [3.011, 7.458, 8.66], [2.613, 5.385, 7.347], [8.119, 3.74, 11.829], [7.86, 4.992, 7.908], [8.038, 2.604, 7.089], [3.157, 4.684, 10.608], [3.978, 0.631, 5.507], [2.709, 4.539, 5.963], [9.203, 5.679, 10.25], [2.545, 8.666, 9.641], [3.137, 3.019, 6.26], [5.168, 0.045, 7.804], [8.206, 8.943, 8.131], [1.386, 9.697, 9.158], [0.126, 0.5, 5.89], [1.202, 4.577, 5.37], [2.591, 0.856, 7.676], [1.908, 4.088, 9.773], [9.595, 8.329, 7.552], [6.825, 8.054, 5.813], [4.481, 7.463, 11.885], [2.78, 1.459, 6.175], [6.41, 3.064, 9.962], [8.992, 4.563, 5.569], [9.351, 4.757, 11.639], [10.44, 6.802, 5.578], [9.969, 3.252, 16.294], [10.389, 5.257, 6.051], [7.968, 9.24, 13.7], [3.793, 6.082, 8.188], [7.807, 9.519, 12.16], [9.717, 3.447, 9.266], [7.715, 10.181, 10.713], [3.939, 5.173, 5.075], [8.042, 10.459, 7.565], [7.034, 8.044, 7.442], [0.086, 0.824, 7.502], [4.993, 6.322, 7.144], [9.786, 8.22, 5.937], [7.77, 4.099, 6.558], [8.4, 9.098, 9.717], [9.235, 4.966, 8.778], [4.879, 0.107, 9.376], [6.305, 4.276, 5.9], [5.329, 0.082, 6.181], [7.382, 2.485, 11.173], [7.97, 1.132, 6.454], [10.423, 5.112, 7.686], [3.998, 3.577, 11.415], [4.811, 6.257, 15.033], [9.428, 3.559, 21.097], [5.422, 7.088, 24.682], [1.253, 1.991, 18.68], [4.389, 3.641, 21.125], [7.625, 5.47, 19.912], [4.206, 0.152, 21.126], [6.745, 3.226, 20.455], [8.185, 1.836, 22.919], [1.465, 8.833, 24.308], [4.051, 0.085, 23.208], [4.149, 1.822, 19.025], [9.299, 3.587, 23.208], [5.744, 5.104, 20.657], [5.463, 5.331, 22.726], [9.991, 6.638, 15.247], [6.39, 9.811, 17.035], [5.588, 3.791, 16.196], [7.864, 7.083, 24.734], [2.612, 0.084, 24.732], [2.936, 5.335, 22.92], [3.402, 0.306, 17.22], [0.172, 7.086, 24.68], [1.611, 0.221, 20.664], [5.422, 3.584, 24.683], [0.214, 8.833, 22.723], [2.613, 3.584, 24.736], [1.464, 5.334, 24.308], [7.864, 0.084, 24.732], [6.717, 8.833, 24.309], [2.2, 5.083, 19.013], [1.465, 1.832, 24.308], [4.468, 6.917, 20.98], [0.213, 5.335, 22.722], [3.077, 3.101, 16.748], [5.35, 8.976, 20.595], [6.492, 0.182, 19.957], [2.936, 1.836, 22.919], [8.187, 8.834, 22.919], [8.184, 5.335, 22.918], [8.383, 7.182, 19.11], [7.841, 4.358, 17.437], [9.576, 7.155, 20.825], [9.658, 0.094, 21.159], [7.863, 3.586, 24.735], [5.463, 1.826, 22.726], [3.297, 6.782, 19.233], [0.212, 1.825, 22.724], [8.343, 3.605, 19.332], [10.199, 4.518, 18.904], [6.715, 1.832, 24.31], [7.84, 0.263, 18.431], [3.292, 7.553, 15.381], [0.722, 5.192, 20.575], [4.722, 2.063, 17.082], [0.22, 1.911, 20.614], [4.05, 3.586, 23.212], [5.317, 1.841, 20.647], [2.613, 7.084, 24.733], [5.464, 8.832, 22.725], [1.214, 9.267, 18.705], [9.301, 0.085, 23.207], [6.716, 5.334, 24.31], [2.936, 8.834, 22.918], [0.172, 3.586, 24.678], [4.051, 7.086, 23.209], [5.423, 0.085, 24.681], [0.172, 0.085, 24.68], [3.84, 6.91, 17.222], [0.157, 8.944, 20.466], [7.049, 6.998, 17.328], [9.301, 7.085, 23.206], [1.464, 3.453, 20.985], [4.535, 9.084, 15.436], [4.285, 1.53, 9.879], [1.504, 5.153, 16.334], [5.727, 10.021, 15.681], [1.42, 7.861, 16.203], [0.717, 0.342, 15.684], [9.845, 10.354, 15.672], [-0.039, 7.539, 16.41], [2.624, 0.164, 18.938], [1.302, 3.759, 17.485], [3.049, 7.225, 12.07], [3.891, 8.811, 19.224], [10.036, 6.953, 17.73], [8.008, 7.673, 13.992], [5.01, 5.381, 18.816], [6.748, 1.985, 17.775], [5.293, 0.974, 15.488], [9.086, 1.717, 19.157], [9.637, 8.88, 16.306], [5.773, 5.73, 16.705], [1.644, 7.144, 20.418], [6.774, 7.939, 19.871], [8.788, 0.641, 16.481], [8.013, 3.102, 15.909], [7.966, 2.278, 14.331], [7.707, 5.233, 14.995], [2.597, 5.751, 11.69], [9.276, 10.077, 14.226], [2.511, 7.429, 13.508]]}, "run_times": ["melt and quench of 2 cells with the learned potential PET-MAD, 64 runs (174 atoms): 2,369 to 5,615 s each on 4 vCPUs (AMD EPYC, Intel Xeon).", "r²SCAN relaxation, 128 runs (174 atoms): 483 to 8,116 s each on 16 vCPUs (AMD EPYC, Intel Xeon).", "HSE06 single point, 4 runs (174 atoms): 619 to 844 s each on 16 vCPUs (AMD EPYC)."]}